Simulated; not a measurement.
{"formula": "LiGd2OsO6", "space_group": "P2_1/c", "property": "electric field gradients and quadrupole couplings", "method": {"name": "r²SCAN", "program": "dft", "known_error": "These runs use the DFT code's usual PAW data, as the ground state did."}, "notes": ["The gradients are for atoms at rest. Vzz is the tensor's principal value of largest size. A coupling is the size of eQVzz/h, for the isotope's tabulated quadrupole moment Q (Stone, IAEA, INDC(NDS)-0833, 2021). A site's number counts its element's sites in the structure's order.", "Spin–orbit coupling is left out, which can move the gradients at and beside Gd and Os. In our tests it moved some heavy elements' by next to nothing, and Bi's in Bi₂Se₃ by over half.", "The gradient at Gd is less sure than the known error says: in our tests on three metals, Gd's was 0.4 to 1.6 times the measured one.", "We haven't compared a gradient at Os with measurement, so the known error doesn't cover it.", "The gradients are those of the magnetic state, whose order, uneven filling of the orbitals or slight distortion can give a site a gradient or an asymmetry that the structure's symmetry forbids. Where it makes a site's atoms differ, the largest is given. An NQR line leaves out the hyperfine field of that order, which would split it.", "The gradient at Os depends on how its open d shell is filled, which spin–orbit coupling, left out here, can change. In our tests on four salts of Fe with nearly degenerate d orbitals, the splittings were mostly 1.6 to 3 times too large.", "The remaining notes are on the crystal's structure and ground state.", "A non-collinear magnetic order, of which none was calculated, may be lower.", "With spin–orbit coupling a gap in r²SCAN is usually too narrow, so it needn't be nearer the real one than the gap without.", "The magnetic orders were compared without spin–orbit coupling, which is strong on Os, and can change which is lowest.", "r²SCAN can choose the wrong magnetic order, or give one to a crystal that really has none."], "caution": "The crystal's structure or ground state is in some doubt; see the notes after the results.", "values": {"sites": {"Li": {"Vzz_1e21_V_per_m2": -0.075, "asymmetry": 0.66, "isotope": "7Li", "quadrupole_coupling_size_MHz": 0.072, "highest_NQR_line_MHz": 0.039}, "Gd": {"Vzz_1e21_V_per_m2": -14.4, "asymmetry": 0.37, "isotope": "155Gd", "quadrupole_coupling_size_MHz": 443, "highest_NQR_line_MHz": 226}, "Os": {"Vzz_1e21_V_per_m2": 3.01, "asymmetry": 0.58, "Vzz_axis": "at 76° to its shortest bond (to O)", "isotope": "189Os", "quadrupole_coupling_size_MHz": 62.5, "highest_NQR_line_MHz": 33.0}, "O1": {"Vzz_1e21_V_per_m2": 4.96, "asymmetry": 0.57, "isotope": "17O", "quadrupole_coupling_size_MHz": 3.07, "highest_NQR_line_MHz": 0.872}, "O2": {"Vzz_1e21_V_per_m2": 5.68, "asymmetry": 0.63, "isotope": "17O", "quadrupole_coupling_size_MHz": 3.52, "highest_NQR_line_MHz": 0.99}, "O3": {"Vzz_1e21_V_per_m2": 5.34, "asymmetry": 0.22, "isotope": "17O", "quadrupole_coupling_size_MHz": 3.31, "highest_NQR_line_MHz": 0.983}}}, "structure": {"cell": {"a": 5.337, "b": 5.733, "c": 9.244, "beta": 124.49}, "sites": [["Li", "2a", 0, 0, 0], ["Gd", "4e", 0.2293, 0.0759, 0.7486], ["Os", "2d", 0.5, 0, 0.5], ["O", "4e", 0.1461, 0.182, 0.448], ["O", "4e", 0.2658, 0.708, 0.4409], ["O", "4e", 0.366, 0.0381, 0.2553]], "relaxed_in": "r²SCAN", "starting_structure": "a guess, made by putting other elements into another crystal's structure, and relaxing or resizing it with learned potentials"}, "ground_state": {"method": "r²SCAN", "program": "dft", "energy_above_hull_meV_per_atom": 0, "magnetic_order": "antiferromagnetic", "kind_of_order_is_decided_in_this_method": false}, "notes_on_the_results": {"notes": ["By Löwdin's projections in the DFT code, Os's d orbitals hold 5.75 electrons, and dxy + dx²−y² − (dxz + dyz)/2 − dz² is 0.00, with z along the axis of Vzz. These counts move charge from anions to cations, so they compare only between sites with like neighbours, and to about 0.03 electron. A positive imbalance makes Vzz more positive, but uneven p orbitals, which aren't counted, often outweigh it.", "The remaining notes are on the crystal's structure and ground state.", "In rougher runs, whose k-points may differ, another magnetic order lies only 2.3 meV per Gd or Os atom above the one that is given, and has a gap in r²SCAN that is about 0.3 eV narrower.", "The ground state's band edges weren't searched for again with spin–orbit coupling, so its gap with that may be too wide.", "Without a U, the gap in r²SCAN of a compound with moments on an open d shell can be several times too narrow."]}, "run_times": {"this_property": ["r²SCAN single point with electric field gradients (40 atoms, 96 k-points, spin-polarised): 84 s on 16 vCPUs (Intel Xeon).", "r²SCAN single point (40 atoms, 96 k-points, spin-polarised): 3.1 min on 16 vCPUs (Intel Xeon).", "Together these used 71 vCPU-minutes."]}}